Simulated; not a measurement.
{"formula": "V5Ge3", "space_group": "I4/mcm", "property": "a calculation that gave no result", "of": {"calculation": "the Boltzmann equation for a metal", "settings": {"spin-orbit": false, "functional": "r2SCAN"}}, "method": {"name": "An attempt at harmonic phonons and their coupling to the electrons by linear response in r²SCAN, without spin–orbit coupling, and then at the Boltzmann equation", "program": "dft"}, "notes": ["The remaining notes are on the crystal's structure and ground state.", "r²SCAN can give a metal moments that are too large, or that the real one lacks, and can choose the wrong order."], "caution": "The crystal's structure or ground state is in some doubt; see the notes after the results.", "structure": {"cell": {"a": 9.584, "c": 4.824}, "sites": [["V", "4b", 0, 0.5, 0.25], ["V", "16k", 0.0763, 0.228, 0], ["Ge", "4a", 0, 0, 0.25], ["Ge", "8h", 0.165, 0.665, 0]], "relaxed_in": "r²SCAN", "starting_structure": "a calculated one from the Materials Project"}, "ground_state": {"method": "r²SCAN", "program": "dft", "energy_above_hull_meV_per_atom": 0, "magnetic_order": "antiferromagnetic"}, "notes_on_the_results": {"notes": ["It was stopped before it finished.", "The remaining notes are on the crystal's structure and ground state.", "Learned potentials relaxed some other structures of this formula and put them higher, and DFT didn't calculate them, so one may still be lower."]}, "run_times": {"this_calculation": ["r²SCAN single point, 2 runs (16 atoms): 9 s (45 k-points) and 29 s (500 k-points) on 4 vCPUs (AMD EPYC).", "r²SCAN relaxation (16 atoms, 160 k-points, 5 steps): 15 s on 16 vCPUs (Intel Xeon).", "r²SCAN DFPT electron–phonon coupling with its ground state, Boltzmann resistivity and Eliashberg equations, unfinished (16 atoms, 6×6×6 k-mesh, 3×3×3 q-mesh): 20 h on 60 vCPUs (Intel Xeon).", "Together these used 1200 vCPU-hours."]}}